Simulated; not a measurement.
{"material": "amorphous SiO₂/largely crystalline HfO₂ with an oxide layer of 75% Sr and 25% Sn", "family": "dipole layers between amorphous silica and largely crystalline hafnia", "design": {"dopant": "Sr", "codopant": "Sn", "share": 25}, "added_cations_1e14_per_cm2": {"Sn": 1.81, "Sr": 5.44}, "method": "Learned potentials made this structure. NEP89 quenched the two films, and PET-MAD relaxed them, and then, with every mass set to 25 u, melted the middle of the stack at 5000 K, held it at 3200 K for 4.5 ps, cooled it to 1400 K in 9 ps and then to 100 K, and relaxed it. r²SCAN at 500 eV (PAW, Γ point, dipole correction) then relaxed it for up to 12 steps, towards 0.12 eV/Å. Atoms tagged 0 stayed where the potentials put them, and those tagged 2 moved as one body. The undoped stacks' and crystalline oxides' values were calculated beforehand in the DFT code, with the same PAW files. A threshold shift is the vacuum step of a blank, which is the same stack with a layer of HfO₂, less this stack's.", "check_against_measurements": "This method missed its check: for six elements, differences between mean shifts were 0.32 V off, where 0.25 was allowed and predicting no change gives 0.44. That supports a large change's direction, and not its size. The other quantities are unchecked. No measured shift was compared for Sn. Measured with Sr alone, in other stacks: the most negative of five caps of unknown dose (Kirsch et al., Applied Physics Letters, 2008), whose shifts were 0.25 to 0.6 V in size (Sivasubramani et al., VLSI Symposium 2007).", "limits": "There is no silicon channel, gate metal or fixed charge, and the layer was put at the interface by hand. The potentials have no explicit long-range electrostatics. PET-MAD's energies favour large dipoles more than r²SCAN's do, so it probably exaggerates differences between layers. The slab's free faces can set its gap. The melt's height is fixed by an assumed volume for each oxide, which the added thickness mostly repeats.", "note": "This is one small glass. Its step scatters from glass to glass by 0.6 to 1.2 V, depending on the layer, so only the mean of many is a prediction. A state's shares are as the DFT code divides it among the atoms, and another division would give other shares.", "zero_of_the_shifts": "The blank only adds HfO₂ to HfO₂, which should shift nothing, yet its vacuum step lies 0.26 ± 0.05 V from that of the stack with no layer, for an unknown cause. So the zero of these shifts is unsure by about that much, and those from the blank were mostly more negative than the measured ones.", "threshold_shift_of_all_cells_V": {"mean": -0.89, "standard_error": 0.088, "cells": 121, "mean_from_the_stack_with_no_layer": -0.623}, "r2SCAN": {"vacuum_step_hafnia_less_silica_eV": -1.17, "slab_gap_eV": 3.041, "highest_filled_state_shares": {"O": 0.95, "Si": 0.04, "Hf": 0.0, "Sn": 0.0, "Sr": 0.02}, "lowest_empty_state_shares": {"O": 0.59, "Si": 0.05, "Hf": 0.03, "Sn": 0.31, "Sr": 0.02}, "threshold_shift_V": -0.35, "largest_force_left_eV_per_angstrom": 0.049, "dopants": {"Sn": {"effective_coordination_number": 4.32, "oxygen_bond_angstrom": 1.977, "share_of_its_oxygens_on_Si": 0.62, "share_of_its_oxygens_on_Hf": 0.25}, "Sr": {"effective_coordination_number": 4.89, "oxygen_bond_angstrom": 2.528, "share_of_its_oxygens_on_Si": 0.6, "share_of_its_oxygens_on_Hf": 0.37}}, "Si_O_Si_bridges": 41, "oxygens_on_one_Si": 14, "O_O_bonds": 0}, "structure_from_the_learned_potentials": {"cell_angstrom": [10.5, 10.5, 29.0], "elements": "O Si O Si O O O Si O O Si Si O O Si Si O Si O Si O O O O O O Si O O Si Si O Si O O O O O O O O O Si O Si Si Si Si O O O O O O O O Si Si O O O O Si Si O O Si O O O O Si O O Hf O Hf O O O O O O O Hf Hf O Hf O O O O O O O O O O O Hf O Hf O O O Hf Hf O Hf O Hf O O O O Hf O O O O O Hf Hf Hf O Hf O Hf O O O O O Hf Hf O Hf Hf Hf O Hf O Hf O O O Sn O O O O O Sr O Sr Sr Sr O O Sn Sr Sr", "tags": "100110101110011100010110001110011100100000011001011110001000101100111110121121111111111222122111222222212111222122212121222111112221211222211122111111111111111111", "positions_angstrom": [[7.088, 3.058, 11.707], [8.084, 5.656, 6.472], [2.458, 1.23, 7.669], [5.361, 0.659, 15.782], [4.479, 6.318, 9.766], [4.621, 7.228, 5.377], [2.434, 2.738, 12.585], [8.967, 0.831, 7.057], [3.686, 7.682, 11.762], [5.839, 8.502, 10.52], [2.97, 3.46, 11.226], [7.81, 8.662, 6.674], [7.625, 8.585, 8.307], [8.437, 6.834, 10.574], [2.427, 6.605, 11.741], [6.734, 9.279, 9.436], [8.011, 5.58, 8.101], [2.859, 3.557, 5.639], [8.404, 7.239, 6.145], [0.255, 6.962, 13.893], [5.014, 1.647, 7.115], [9.863, 5.648, 13.728], [9.291, 0.055, 15.967], [6.356, 9.006, 6.042], [0.539, 3.223, 7.837], [4.599, 8.04, 7.841], [7.806, 2.939, 10.24], [8.644, 4.334, 10.071], [5.903, 6.526, 12.206], [5.016, 5.669, 5.792], [3.93, 6.607, 8.267], [4.82, 2.184, 16.06], [1.162, 7.44, 9.031], [2.689, 5.053, 11.371], [9.648, 1.973, 6.108], [4.716, 5.544, 7.369], [10.306, 10.237, 11.145], [10.43, 6.488, 8.825], [6.643, 5.344, 5.707], [5.637, 10.237, 8.631], [2.336, 6.854, 8.025], [2.965, 3.714, 7.251], [6.07, 1.26, 8.262], [9.027, 1.883, 10.321], [5.078, 7.138, 11.039], [10.417, 3.417, 6.318], [4.815, 8.59, 6.312], [10.206, 9.864, 12.802], [9.85, 0.458, 8.351], [10.021, 8.298, 13.21], [1.698, 6.736, 13.139], [5.478, 0.774, 11.909], [1.533, 7.275, 10.615], [3.967, 4.629, 5.044], [7.546, 1.38, 7.615], [0.984, 8.976, 8.916], [5.596, 2.35, 12.006], [3.644, 0.997, 6.526], [3.87, 9.921, 6.096], [9.304, 4.615, 6.088], [2.273, 2.835, 9.824], [1.226, 3.705, 5.336], [8.935, 5.918, 9.405], [8.502, 0.902, 14.901], [8.76, 9.914, 6.269], [3.258, 1.998, 5.28], [9.309, 0.346, 9.937], [7.87, 10.127, 10.222], [6.456, 2.385, 9.413], [2.06, 1.858, 15.204], [1.237, 10.258, 13.275], [2.073, 2.758, 8.203], [10.25, 2.634, 18.273], [3.213, 9.122, 22.134], [10.074, 6.468, 19.786], [8.44, 7.735, 20.311], [1.461, 8.008, 22.419], [1.528, 7.711, 20.273], [0.237, 10.195, 19.043], [1.289, 5.184, 19.704], [8.787, 2.485, 14.941], [6.024, 4.948, 16.808], [3.138, 5.118, 17.884], [0.795, 4.556, 16.696], [3.358, 1.369, 19.865], [3.185, 6.323, 19.738], [8.392, 5.456, 19.156], [10.212, 0.095, 23.522], [8.46, 4.193, 23.948], [4.959, 4.192, 23.955], [6.818, 0.574, 14.993], [8.463, 1.387, 23.897], [1.464, 9.447, 23.946], [4.93, 7.771, 20.307], [2.843, 4.55, 14.841], [0.814, 7.109, 15.401], [10.211, 9.123, 22.133], [8.46, 9.445, 23.948], [4.961, 6.635, 23.898], [3.213, 5.342, 23.524], [10.208, 1.345, 21.937], [3.213, 0.092, 23.525], [1.458, 6.636, 23.891], [8.425, 2.604, 20.396], [1.457, 1.388, 23.894], [9.97, 1.351, 19.747], [1.444, 8.845, 18.401], [8.212, 0.329, 19.204], [6.712, 0.093, 23.524], [3.214, 3.873, 22.133], [8.46, 2.757, 22.422], [5.238, 0.141, 19.893], [6.707, 3.874, 22.134], [3.213, 1.346, 21.942], [4.962, 9.444, 23.951], [2.338, 5.966, 16.078], [6.706, 6.596, 21.942], [2.981, 10.128, 18.994], [6.709, 9.124, 22.132], [1.497, 2.279, 20.235], [10.211, 6.595, 21.938], [8.46, 8.008, 22.422], [6.71, 5.342, 23.526], [1.463, 3.685, 18.342], [5.116, 5.286, 19.541], [6.79, 6.535, 19.791], [6.587, 2.66, 18.191], [4.76, 9.131, 18.709], [1.464, 4.194, 23.948], [3.213, 6.596, 21.94], [4.965, 1.386, 23.9], [4.241, 0.021, 14.691], [8.463, 6.634, 23.892], [5.779, 6.858, 16.274], [4.955, 3.792, 18.109], [10.212, 3.871, 22.133], [4.961, 8.006, 22.423], [1.463, 2.757, 22.421], [10.212, 5.342, 23.521], [3.214, 2.576, 18.238], [6.787, 1.515, 19.807], [5.403, 10.174, 17.07], [4.96, 2.756, 22.425], [6.71, 1.348, 21.94], [3.957, 7.073, 15.674], [10.422, 7.486, 18.159], [3.649, 2.814, 14.428], [3.264, 7.677, 18.286], [8.936, 0.221, 13.377], [6.339, 7.704, 18.108], [4.528, 3.152, 11.032], [5.332, 2.989, 13.493], [2.323, 10.052, 10.422], [1.799, 9.398, 16.53], [6.311, 9.271, 13.153], [0.419, 3.519, 14.351], [8.438, 3.809, 17.092], [6.955, 7.658, 15.053], [4.914, 2.67, 20.256], [2.226, 10.424, 15.011], [7.876, 5.42, 12.432], [8.578, 9.089, 17.567]]}, "structure_after_r2SCAN": {"cell_angstrom": [10.5, 10.5, 29.0], "elements": "O Si O Si O O O Si O O Si Si O O Si Si O Si O Si O O O O O O Si O O Si Si O Si O O O O O O O O O Si O Si Si Si Si O O O O O O O O Si Si O O O O Si Si O O Si O O O O Si O O Hf O Hf O O O O O O O Hf Hf O Hf O O O O O O O O O O O Hf O Hf O O O Hf Hf O Hf O Hf O O O O Hf O O O O O Hf Hf Hf O Hf O Hf O O O O O Hf Hf O Hf Hf Hf O Hf O Hf O O O Sn O O O O O Sr O Sr Sr Sr O O Sn Sr Sr", "tags": "100110101110011100010110001110011100100000011001011110001000101100111110121121111111111222122111222222212111222122212121222111112221211222211122111111111111111111", "positions_angstrom": [[7.09, 3.113, 11.671], [8.084, 5.656, 6.472], [2.458, 1.23, 7.669], [5.311, 0.743, 15.605], [4.469, 6.336, 9.77], [4.621, 7.228, 5.377], [2.45, 2.764, 12.522], [8.967, 0.831, 7.057], [3.635, 7.744, 11.726], [5.834, 8.506, 10.515], [2.978, 3.513, 11.184], [7.81, 8.662, 6.674], [7.625, 8.585, 8.307], [8.405, 6.837, 10.559], [2.392, 6.645, 11.75], [6.727, 9.279, 9.429], [8.011, 5.58, 8.101], [2.859, 3.557, 5.639], [8.404, 7.239, 6.145], [0.159, 7.048, 13.836], [5.014, 1.647, 7.115], [9.81, 5.716, 13.628], [9.212, 0.288, 15.896], [6.356, 9.006, 6.042], [0.539, 3.223, 7.837], [4.599, 8.04, 7.841], [7.809, 2.962, 10.214], [8.679, 4.338, 10.048], [5.83, 6.555, 12.235], [5.016, 5.669, 5.792], [3.93, 6.607, 8.267], [4.743, 2.24, 15.914], [1.157, 7.445, 9.016], [2.681, 5.099, 11.4], [9.648, 1.973, 6.108], [4.716, 5.544, 7.369], [10.284, 10.252, 11.1], [10.43, 6.488, 8.825], [6.643, 5.344, 5.707], [5.637, 10.237, 8.631], [2.336, 6.854, 8.025], [2.965, 3.714, 7.251], [6.07, 1.26, 8.262], [9.012, 1.89, 10.316], [5.038, 7.168, 11.049], [10.417, 3.417, 6.318], [4.815, 8.59, 6.312], [10.169, 9.927, 12.746], [9.85, 0.458, 8.351], [9.923, 8.373, 13.147], [1.643, 6.835, 13.137], [5.486, 0.861, 11.872], [1.494, 7.278, 10.609], [3.967, 4.629, 5.044], [7.546, 1.38, 7.615], [0.984, 8.976, 8.916], [5.586, 2.436, 11.958], [3.644, 0.997, 6.526], [3.87, 9.921, 6.096], [9.304, 4.615, 6.088], [2.256, 2.904, 9.809], [1.226, 3.705, 5.336], [8.939, 5.923, 9.401], [8.437, 1.072, 14.778], [8.76, 9.914, 6.269], [3.258, 1.998, 5.28], [9.289, 0.358, 9.914], [7.855, 10.131, 10.226], [6.462, 2.406, 9.39], [2.02, 1.939, 15.073], [1.228, 10.266, 13.158], [2.073, 2.758, 8.203], [10.086, 2.866, 18.109], [3.044, 9.359, 21.96], [9.894, 6.702, 19.616], [8.261, 7.966, 20.138], [1.292, 8.245, 22.246], [1.364, 7.948, 20.099], [0.092, 10.432, 18.91], [1.105, 5.423, 19.515], [8.679, 2.659, 14.743], [5.853, 5.142, 16.648], [2.99, 5.336, 17.75], [0.715, 4.677, 16.484], [3.2, 1.583, 19.687], [3.005, 6.558, 19.577], [8.224, 5.689, 18.975], [10.043, 0.332, 23.348], [8.292, 4.43, 23.775], [4.79, 4.429, 23.782], [6.773, 0.698, 14.832], [8.294, 1.624, 23.724], [1.295, 9.684, 23.772], [4.771, 8.011, 20.138], [2.822, 4.676, 14.727], [0.668, 7.225, 15.348], [10.042, 9.36, 21.959], [8.291, 9.682, 23.774], [4.792, 6.872, 23.725], [3.044, 5.579, 23.351], [10.04, 1.582, 21.764], [3.044, 0.329, 23.351], [1.289, 6.873, 23.717], [8.257, 2.845, 20.224], [1.288, 1.625, 23.721], [9.808, 1.589, 19.584], [1.264, 9.071, 18.24], [8.058, 0.564, 19.035], [6.543, 0.33, 23.351], [3.045, 4.11, 21.96], [8.291, 2.994, 22.249], [5.069, 0.378, 19.693], [6.538, 4.11, 21.961], [3.044, 1.583, 21.769], [4.793, 9.68, 23.778], [2.258, 6.116, 15.919], [6.537, 6.833, 21.769], [2.829, 10.365, 18.776], [6.54, 9.361, 21.959], [1.343, 2.519, 20.056], [10.042, 6.832, 21.764], [8.291, 8.245, 22.248], [6.541, 5.578, 23.353], [1.314, 3.888, 18.186], [4.948, 5.517, 19.415], [6.628, 6.751, 19.634], [6.436, 2.889, 18.028], [4.592, 9.339, 18.546], [1.295, 4.431, 23.774], [3.044, 6.833, 21.767], [4.796, 1.623, 23.727], [4.214, 0.067, 14.524], [8.294, 6.871, 23.718], [5.655, 7.051, 16.112], [4.806, 4.019, 18.011], [10.044, 4.108, 21.959], [4.792, 8.242, 22.25], [1.294, 2.994, 22.247], [10.043, 5.579, 23.348], [3.078, 2.795, 18.063], [6.635, 1.742, 19.638], [5.374, 10.26, 16.892], [4.792, 2.992, 22.251], [6.541, 1.584, 21.767], [3.834, 7.284, 15.505], [10.228, 7.729, 18.004], [3.608, 2.936, 14.334], [3.094, 7.892, 18.121], [8.924, 0.328, 13.298], [6.17, 7.874, 17.951], [4.535, 3.231, 10.956], [5.304, 3.123, 13.413], [2.284, 9.932, 10.56], [1.639, 9.54, 16.357], [6.44, 9.373, 13.015], [0.368, 3.585, 14.206], [8.286, 4.014, 16.894], [6.917, 7.828, 14.957], [4.75, 2.902, 20.079], [2.23, 10.518, 14.871], [7.802, 5.424, 12.412], [8.362, 9.291, 17.416]]}, "run_times": ["melt and quench of 2 cells with the learned potential PET-MAD, 64 runs (162 atoms): 2,131 to 4,715 s each on 4 vCPUs (AMD EPYC, Intel Xeon).", "r²SCAN relaxation, 127 runs (162 atoms): 116 to 2,075 s each on 16 vCPUs (AMD EPYC, Intel Xeon).", "HSE06 single point, 3 runs (162 atoms): 518 to 958 s each on 16 vCPUs (AMD EPYC)."]}